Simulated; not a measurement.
{"formula": "Sr2Zr7O16", "space_group": "R-3", "property": "point defect", "of": {"defect": "O vacancy", "site": ["O", "6c", 0, 0, 0.4283]}, "method": {"name": "HSE06 supercell at one k-point, with the atoms held where r²SCAN left them after a search in PBEsol, and corrected for its size", "program": "VASP 6.6.1, with our DFT code for the band gap and the permittivities, and pydefect 0.10.1 for the correction", "known_error": "Seven anion vacancies' levels were 0.5 eV from measured ones on average."}, "notes": ["A charge more negative than −2 would be unusual for this defect, and isn't counted.", "The remaining notes are on the crystal's structure and ground state.", "The gap in r²SCAN is typically 20 to 30% too narrow, by our tests."], "caution": "Some of these results are doubtful; see the notes after them.", "structure": {"cell": {"a": 6.417, "c": 26.833}, "sites": [["Sr", "6c", 0, 0, 0.3335], ["Zr", "3a", 0, 0, 0], ["Zr", "18f", 0.0015, 0.3715, 0.885], ["O", "6c", 0, 0, 0.2367], ["O", "6c", 0, 0, 0.4283], ["O", "18f", 0.0057, 0.2802, 0.9577], ["O", "18f", 0.0135, 0.2898, 0.1367]], "relaxed_in": "r²SCAN", "starting_structure": "a calculated one from the Materials Project"}, "values": {"host_band_gap_eV": 5.67, "stable_charges": null, "transition_levels": [{"charges": "+2/0", "above_valence_band_eV": 4.22, "below_conduction_band_eV": 1.45}, {"charges": "0/-2", "above_valence_band_eV": null, "below_conduction_band_eV": null}]}, "ground_state": {"method": "r²SCAN", "program": "our DFT code", "energy_above_hull_meV_per_atom": 0, "magnetic_order": "none"}, "notes_on_the_results": {"notes": ["Charges from +2 to −4 were calculated, in a supercell of 75 atoms whose images lie 9.7 Å apart. There, at one mean-value k-point, away from Γ, VASP relaxed 17 defect structures with PBEsol, and then, with r²SCAN, the best at each charge that the defect held. A relaxation stops, often at its first step in the second functional, once it is predicted to gain under 4 meV more in the first or 8 meV in the second, and that gain is counted. One that runs out of steps may have up to 50 meV left. The size correction (after Kumagai and Oba) uses a static permittivity of 20 to 22 by axis. Of three sites it is on the one that is lowest at a charge of +2, by 1.01 and 1.26 eV in PBEsol. Its other charges were started only there, and on another site its levels may differ. Of the four sites that O has, only three were calculated.", "VASP then ran HSE06 on seven of the defect's structures and on the perfect cell, with the atoms held. Those are the states that were stable in r²SCAN or might become so, and the hybrid hasn't tested any other charge. The valence-band top is the perfect cell's highest level, moved by r²SCAN's step from its k-point to the true top, and the gap of 5.7 eV is HSE06's by our DFT code.", "The study in r²SCAN has these doubts. At a charge of −2, but for the move of the conduction-band bottom to HSE06's, electrons are bound hardly more deeply than in the perfect crystal, if at all, and may lie on the host. So that charge isn't counted. At a charge of −4, but for the move of the conduction-band bottom to HSE06's, electrons are bound hardly more deeply than in the perfect crystal, if at all, and may lie on the host. So that charge isn't counted. Whether a charge more negative than 0 is stable isn't known, since that turns on an energy that this method can't give. The hybrid ran only on its structures, so a level beside a charge of −2 and −4 isn't settled here either.", "As the Fermi level rises through the gap, the defect's charge seems to go from +2 to 0, then −2, then −4. (+2/0) lies 4.22 eV above the valence-band top and 1.45 eV below the conduction-band bottom. It takes more than one electron at once (negative U), and there the charge +1 lies 0.14 eV higher. (0/−2) isn't settled, and came out 4.63 eV above the valence-band top and 1.04 eV below the conduction-band bottom. It takes more than one electron at once, but there the charge −1 lies 0.06 eV higher, so near that a negative U isn't shown. (−2/−4) isn't settled, and came out 5.14 eV above the valence-band top and 0.53 eV below the conduction-band bottom. It takes more than one electron at once (negative U), and there the charge −3 lies 0.23 eV higher.", "Counting from the valence-band top, the study from r²SCAN's energies, in the same gap, has (+2/0) at 4.13 eV; (0/−2) at 4.54 eV; (−2/−4) at 5.03 eV. Not all of that study's levels are settled.", "At a charge of +2, its 3 nearest Zr (at first 2.11 Å away) move about 0.2 Å outwards, its 3 nearest O (at first 2.52 Å away) move about 0.35 Å inwards, and its nearest Sr (at first 2.54 Å away) moves about 0.1 Å outwards. At a charge of 0, its 3 nearest Zr (at first 2.11 Å away) move about 0.05 Å inwards, its 3 nearest O (at first 2.52 Å away) move about 0.05 Å inwards, and its nearest Sr (at first 2.54 Å away) moves about 0.05 Å outwards. At a charge of −2, its 3 nearest Zr (at first 2.11 Å away) move about 0.15 Å inwards, its 3 nearest O (at first 2.52 Å away) move by under 0.05 Å on average, and its nearest Sr (at first 2.54 Å away) moves about 0.05 Å outwards. At a charge of −4, its 3 nearest Zr (at first 2.11 Å away) move about 0.15 Å inwards, its 3 nearest O (at first 2.52 Å away) move by under 0.05 Å on average, and its nearest Sr (at first 2.54 Å away) moves about 0.05 Å outwards.", "At a charge of −4 the defect has more electrons than its kind usually holds. The extra electrons may be trapped on the host's atoms beside it, and no run shows whether they would be lower if trapped far away.", "HSE06 often makes so wide a gap too narrow, by a few tenths of an eV or, in the widest, by over 2 eV, so levels may lie further from one edge or both than is given, and one just inside the true gap may be missed."]}, "run_times": {"this_property": ["Our DFT code, r²SCAN single point (25 atoms, 32 k-points): 5 s on 4 vCPUs (AMD EPYC 9R45).", "Our DFT code, HSE06 single point with band energies (25 atoms, 25 k-points, bands at 3 k-points): 96 s on 16 vCPUs (AMD EPYC).", "Our DFT code, r²SCAN single point with band energies (25 atoms, 81 k-points, bands at 4 k-points): 15 s on 4 vCPUs (Intel Xeon 6975P-C).", "Our DFT code, r²SCAN DFPT Γ-point phonons, permittivity and Born charges with their ground state (25 atoms, 32 k-points, further k-points of its own for the field's response): 51 s on 16 vCPUs (AMD EPYC).", "pydefect, finite-size charge corrections, 27 runs: 2 to 4 s each on 4 vCPUs, summing to 61 s.", "Its runs, timed or not, include those on the perfect crystal, and the semilocal search for the defect's structures."]}}